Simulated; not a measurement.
{"formula": "BaAs2O6", "space_group": "P-31m", "property": "Seebeck coefficient against doping and temperature", "of": {"carriers": "holes"}, "method": {"name": "Boltzmann equation at a constant relaxation time, on HSE06's bands with spin–orbit coupling, as our own script fitted them to its levels and r²SCAN's", "program": "The DFT code and BoltzTraP2 26.3.1", "known_error": "In our only tests with gaps over 1 eV in r²SCAN, on three oxides and TiCoSb, whose gaps reach 2.2 eV, it fell short of all 14 measured coefficients, typically by a third."}, "notes": ["BoltzTraP2 interpolated the bands from 95 k-points that symmetry leaves distinct, and misses further points near the edges by about 2 meV.", "Each mass is that of one parabolic band with as many holes and the same conductivity or Seebeck coefficient.", "The values without an axis are for grains of all orientations side by side.", "While one sign of carrier conducts, the coefficient depends on how the relaxation time changes with energy, and not on its length. The second set of values has scattering in proportion to the density of states, which in doped crystals missed measurements by more, nearly always falling short, and sometimes had the wrong sign.", "Doping only moves the Fermi level in the static crystal's bands, which is crude at 10²¹ per cm³. Phonon drag and polarons are left out, and whether the crystal can be so doped or so heated isn't calculated.", "The remaining notes are on the crystal's structure and ground state.", "The gap in r²SCAN is typically 20 to 30% too narrow, by our tests."], "caution": "Some of these results are doubtful; see the notes after them.", "structure": {"cell": {"a": 4.898, "c": 5.867}, "sites": [["Ba", "1a", 0, 0, 0], ["As", "2d", "1/3", "2/3", 0.5], ["O", "6k", 0.3873, 0, 0.3221]], "relaxed_in": "r²SCAN", "starting_structure": "a calculated one from the Open Quantum Materials Database"}, "values": {"net_doping_per_cm3": [1e+18, 1e+19, 1e+20, 1e+21], "seebeck_coefficient_microvolt_per_K": {"300 K": [777, 578, 380, 186], "600 K": [840, 641, 443, 245], "900 K": [877, 679, 480, 283]}, "seebeck_coefficient_with_scattering_by_density_of_states_microvolt_per_K": {"300 K": [741, 543, 345, 149], "600 K": [807, 609, 410, 213], "900 K": [851, 652, 454, 257]}, "seebeck_coefficient_by_axis_microvolt_per_K": {"a": {"300 K": [774, 576, 378, 184], "600 K": [841, 643, 444, 247], "900 K": [880, 682, 484, 286]}, "c": {"300 K": [782, 584, 386, 191], "600 K": [837, 638, 440, 241], "900 K": [870, 672, 474, 275]}}, "conductivity_over_relaxation_time_1e18_per_ohm_m_s": {"300 K": [0.0076, 0.076, 0.76, 7.2], "600 K": [0.0053, 0.053, 0.53, 5.1], "900 K": [0.0039, 0.039, 0.39, 3.8]}, "conductivity_over_relaxation_time_by_axis_1e18_per_ohm_m_s": {"a": {"300 K": [0.0077, 0.077, 0.76, 7.2], "600 K": [0.0053, 0.053, 0.53, 5.0], "900 K": [0.004, 0.04, 0.4, 3.8]}, "c": {"300 K": [0.0076, 0.075, 0.75, 7.2], "600 K": [0.0054, 0.054, 0.53, 5.1], "900 K": [0.0038, 0.038, 0.38, 3.7]}}, "fermi_level_below_the_valence_band_top_eV": {"300 K": [-0.18, -0.12, -0.06, 0.01], "600 K": [-0.41, -0.29, -0.17, -0.05], "900 K": [-0.66, -0.48, -0.31, -0.12]}, "conductivity_mass_in_electron_masses": {"300 K": [3.7, 3.7, 3.7, 3.9], "600 K": [5.3, 5.3, 5.3, 5.6], "900 K": [7.2, 7.2, 7.2, 7.5]}, "seebeck_mass_in_electron_masses": {"300 K": [9.0, 9.0, 8.9, 8.5], "600 K": [7.3, 7.3, 7.3, 7.0], "900 K": [6.5, 6.5, 6.5, 6.4]}, "highest_power_factor_over_relaxation_time_1e10_W_per_m_K2_s": {"300 K": 25, "600 K": 30, "900 K": 30}, "doping_at_that_power_factor_per_cm3": {"300 K": 1e+21, "600 K": 1e+21, "900 K": 1e+21}, "seebeck_coefficient_at_that_power_factor_microvolt_per_K": {"300 K": 186, "600 K": 245, "900 K": 283}, "gap_of_these_bands_eV": 5.46}, "ground_state": {"method": "r²SCAN", "program": "dft", "energy_above_hull_meV_per_atom": 0, "magnetic_order": "none"}, "notes_on_the_results": {"notes": ["The bands are r²SCAN's, corrected by a fit to HSE06's own levels at 47 k-points. Near the edges the fit misses a point that is left out of it by about 6 meV, on average.", "The bands have a gap of 5.46 eV, against a gap of 4.32 eV in r²SCAN with spin–orbit coupling.", "Within 0.3 eV of their top, the valence bands have maxima at a point near k = (0.31, −0.15, 0.03) (one valley), at a point near k = (0.26, −0.13, 0.25) (6 valleys, 0.17 eV lower) and at a point near k = (0.5, −0.25, 0.3) (6 valleys, 0.29 eV lower). Here k is in the reciprocal axes of the conventional cell. Valleys with a barrier of under 15 meV between them count as one.", "The highest power factor is sought among the dopings of 10¹⁷ to 10²¹ per cm³ that give the coefficient the carriers' own sign, and leave the Fermi level within 0.5 eV of the gap. At 300, 600 and 900 K it is still rising at one of those limits."]}, "run_times": {"this_property": ["r²SCAN+SOC single point with band energies, 2 runs (9 atoms, 81 k-points): 11 s (bands at 55 k-points) and 14 s (bands at 64 k-points) on 16 vCPUs (Intel Xeon).", "r²SCAN+SOC single point with band energies, 3 runs (9 atoms, 81 k-points): from 11 s (bands at 3 k-points) to 13 s (bands at 13 k-points) on 4 vCPUs (Intel Xeon), summing to 36 s.", "Gaussian-process model of a hybrid's correction to the bands, 3 runs: 2 s each on 4 vCPUs (AMD EPYC), summing to 6 s.", "HSE06+SOC single point with band energies, 2 runs (9 atoms, 48 k-points, light settings): 91 s (bands at 17 k-points) and 1.8 min (bands at 21 k-points) on 16 vCPUs (Intel Xeon).", "BoltzTraP2, band interpolation and Boltzmann transport (9 atoms, 9 bands, 95 irreducible k-points): 11 s on 4 vCPUs (AMD EPYC).", "BoltzTraP2, band interpolation and search for valleys (9 atoms, 9 bands, 95 irreducible k-points): 4 s on 4 vCPUs (AMD EPYC).", "Together these used 64 vCPU-minutes."]}}